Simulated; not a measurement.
{"formula": "Cs3NaMnCl6", "space_group": "R-3c", "property": "altermagnetism and spin splitting", "method": {"name": "r²SCAN+U+rVV10 (U = 1.7 eV on Mn)", "program": "dft", "known_error": "Its classing of a given order agreed with a second analysis for all 137 antiferromagnets in our tests, and r²SCAN overstated the largest splitting by 40% in the one metal that we set against photoemission (Yang et al., arXiv:2405.12575)."}, "notes": ["These values belong to the calculated collinear order, which may well not be the real one, and another order would have others.", "The remaining notes are on the crystal's structure and ground state.", "In our tests on five chlorides and bromides, the gap in r²SCAN with a U was up to 1.5 eV too narrow.", "r²SCAN+U+rVV10 can choose the wrong magnetic order, or give one to a crystal that really has none."], "caution": "Some of these results are doubtful; see the notes after them.", "structure": {"cell": {"a": 12.96, "c": 14.111}, "sites": [["Cs", "18e", 0.3755, 0, 0.25], ["Na", "6a", 0, 0, 0.25], ["Mn", "6b", 0, 0, 0], ["Cl", "36f", 0.0232, 0.1672, 0.389]], "relaxed_in": "r²SCAN+U+rVV10 (U = 1.7 eV on Mn)", "starting_structure": "a guess, made by putting other elements into another crystal's structure, and relaxing or resizing it with learned potentials"}, "values": {"is_altermagnet": true, "largest_spin_moment_within_a_sphere_μB": 4.51, "wave_type": "g", "mean_splitting_in_the_top_1_eV_of_filled_states_eV": 0.001, "mean_splitting_in_the_bottom_1_eV_of_empty_states_eV": 0.007, "largest_splitting_in_those_filled_states_eV": 0.007, "is_clearly_below_other_sorts_of_order": false, "best_other_order_less_best_altermagnet_meV_per_magnetic_atom": 0.0}, "ground_state": {"method": "r²SCAN+U+rVV10", "program": "dft", "energy_above_hull_meV_per_atom": 4, "magnetic_order": "antiferromagnetic", "kind_of_order_is_decided_in_this_method": false}, "notes_on_the_results": {"notes": ["In the calculated order, spins are opposed in all of the Mn–Mn pairs at 7.06 Å and in all at 7.84 Å. The real crystal's pattern can be another.", "It is an altermagnet, of g-wave type. No translation or inversion takes one spin's atoms to the other's, but a twofold rotation does. So the two spins' bands are split, with a sign that changes across four surfaces through Γ. Of the orders that were searched, the best that isn't an altermagnet lies within 0.5 meV per Mn of it, which is too close to rank. That compares the best order of each sort on the structure and k-points of the search's rougher runs, and so leaves out what each gains by relaxing. An order that alternates from cell to cell is no altermagnet. For each of the 3 distinct ways to double the cell, the one that is most like this order was also run, with no atom moved from this order's own relaxed structure. The lowest of those, which alternates across the (110) planes, lies within 0.5 meV per Mn of it, which is too close to rank. The energy that is given for the best other order counts the lowest of the doubled cells too.", "The splittings leave out spin–orbit coupling, and are between each band and the same band of the other spin at its k-point. A mean splitting is over a mesh of 251 k-points that is skewed to keep off the planes where symmetry allows no splitting. The largest splitting found in the top 1 eV of the filled states is 0.007 eV, between −1.01 and −1.00 eV from the valence top, at a point near k = (0.41, 0.41, 0.29). Bands are paired in order of energy, which understates a splitting where they cross. Here k is in the reciprocal axes of the conventional cell.", "The remaining notes are on the crystal's structure and ground state.", "The magnetic order is undecided, since the lowest states are too close to rank with confidence. The spins lie 7.1 Å or more apart and hardly couple, so they would be paramagnetic at all but the lowest temperatures.", "The gap depends on the order: in r²SCAN+U+rVV10 and on the same k-points, another state, with a net moment of 5.0 μB per formula unit, has a gap that is 0.15 eV narrower."]}, "run_times": {"this_property": ["r²SCAN+U+rVV10 single point with band energies (22 atoms, 54 k-points, bands at 125 k-points, spin-polarised): 82 s on 16 vCPUs (Intel Xeon).", "r²SCAN+U+rVV10 single point, 4 runs (spin-polarised): from 15 s (22 atoms, 32 k-points) to 53 s (44 atoms, 16 k-points) on 16 vCPUs (Intel Xeon), summing to 2.0 min.", "Together these used 54 vCPU-minutes."]}}